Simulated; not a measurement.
{"formula": "GaTeCl", "space_group": "Pnnm", "property": "Seebeck coefficient against doping and temperature", "of": {"carriers": "holes"}, "method": {"name": "Boltzmann equation at a constant relaxation time, on r²SCAN's bands with spin–orbit coupling and without rVV10", "program": "The DFT code and BoltzTraP2 26.3.1", "known_error": "In our only tests with gaps over 1 eV in r²SCAN, on three oxides and TiCoSb, whose gaps reach 2.2 eV, it fell short of all 14 measured coefficients, typically by a third. Our checks add no k-points between the lines that a note describes, so a value can occasionally be off by several times what they show, above all where many bands cross near an edge, as in a supercell."}, "notes": ["Each mass is that of one parabolic band with as many holes and the same conductivity or Seebeck coefficient.", "The values without an axis are for grains of all orientations side by side.", "While one sign of carrier conducts, the coefficient depends on how the relaxation time changes with energy, and not on its length. The second set of values has scattering in proportion to the density of states, which in doped crystals missed measurements by more, nearly always falling short, and sometimes had the wrong sign.", "Doping only moves the Fermi level in the static crystal's bands, which is crude at 10²¹ per cm³. Phonon drag and polarons are left out, and whether the crystal can be so doped or so heated isn't calculated.", "The remaining notes are on the crystal's structure and ground state.", "The gap in r²SCAN+rVV10 is typically 20 to 30% too narrow, by our tests.", "With spin–orbit coupling a gap in r²SCAN+rVV10 is usually too narrow, so it needn't be nearer the real one than the gap without."], "caution": "The crystal's structure or ground state is in some doubt; see the notes after the results.", "values": {"net_doping_per_cm3": [1e+18, 1e+19, 1e+20, 1e+21], "seebeck_coefficient_microvolt_per_K": {"300 K": [441, 250, 100, 42], "600 K": [556, 360, 183, 78], "900 K": [632, 435, 248, 110]}, "seebeck_coefficient_with_scattering_by_density_of_states_microvolt_per_K": {"300 K": [372, 182, 44, 11], "600 K": [473, 277, 102, 16], "900 K": [539, 342, 155, 30]}, "seebeck_coefficient_by_axis_microvolt_per_K": {"a": {"300 K": [455, 265, 116, 47], "600 K": [580, 385, 207, 89], "900 K": [658, 460, 272, 121]}, "b": {"300 K": [413, 220, 69, 65], "600 K": [542, 348, 190, 104], "900 K": [647, 451, 272, 131]}, "c": {"300 K": [442, 251, 99, 32], "600 K": [550, 354, 174, 66], "900 K": [619, 422, 234, 98]}}, "conductivity_over_relaxation_time_1e18_per_ohm_m_s": {"300 K": [0.045, 0.43, 3.4, 18], "600 K": [0.033, 0.32, 2.8, 18], "900 K": [0.025, 0.25, 2.3, 16]}, "conductivity_over_relaxation_time_by_axis_1e18_per_ohm_m_s": {"a": {"300 K": [0.026, 0.25, 2.2, 17], "600 K": [0.022, 0.22, 2.1, 16], "900 K": [0.019, 0.19, 1.8, 15]}, "b": {"300 K": [0.018, 0.17, 0.95, 7.7], "600 K": [0.011, 0.1, 0.84, 7.4], "900 K": [0.0084, 0.083, 0.77, 6.9]}, "c": {"300 K": [0.091, 0.88, 7.0, 30], "600 K": [0.066, 0.65, 5.6, 29], "900 K": [0.049, 0.48, 4.4, 27]}}, "fermi_level_below_the_valence_band_top_eV": {"300 K": [-0.07, 0.0, 0.09, 0.3], "600 K": [-0.2, -0.08, 0.06, 0.28], "900 K": [-0.37, -0.19, 0.0, 0.26]}, "conductivity_mass_in_electron_masses": {"300 K": [0.63, 0.65, 0.83, 1.5], "600 K": [0.86, 0.87, 0.99, 1.6], "900 K": [1.1, 1.1, 1.2, 1.7]}, "seebeck_mass_in_electron_masses": {"300 K": [0.66, 0.68, 0.77, 1.4], "600 K": [0.81, 0.82, 0.89, 1.4], "900 K": [0.98, 0.98, 1.0, 1.3]}, "highest_power_factor_over_relaxation_time_1e10_W_per_m_K2_s": {"300 K": 3.6, "600 K": 11, "900 K": 20}, "doping_at_that_power_factor_per_cm3": {"300 K": 5e+19, "600 K": 7e+20, "900 K": 7e+20}, "seebeck_coefficient_at_that_power_factor_microvolt_per_K": {"300 K": 137, "600 K": 90, "900 K": 127}, "with_a_coefficient_of_at_least_100_microvolt_per_K": {"highest_power_factor_over_relaxation_time_1e10_W_per_m_K2_s": {"600 K": 11}, "doping_at_that_power_factor_per_cm3": {"600 K": 5e+20}, "seebeck_coefficient_at_that_power_factor_microvolt_per_K": {"600 K": 101}}, "gap_of_these_bands_eV": 2.39}, "structure": {"cell": {"a": 5.847, "b": 14.401, "c": 4.086}, "sites": [["Ga", "4g", 0.0168, 0.1875, 0], ["Te", "4g", 0.2417, 0.3455, 0], ["Cl", "4g", 0.2622, 0.0727, 0]], "relaxed_in": "r²SCAN+rVV10", "starting_structure": "a measured one from the Crystallography Open Database"}, "ground_state": {"method": "r²SCAN+rVV10", "program": "dft", "energy_above_hull_meV_per_atom": 0, "magnetic_order": "none"}, "notes_on_the_results": {"notes": ["The bands have a gap of 2.39 eV, against a gap of 2.56 eV without spin–orbit coupling.", "The sums count the calculated bands' states within 1.2 eV of the band edges, with BoltzTraP2's limit on the Fermi function's argument (fd._FD_XMAX) set to 60. For the second set, our script finds the mean squared velocity at each energy in bins of 0.005 meV, on up to eight randomly shifted k-meshes.", "BoltzTraP2 interpolated the bands from 959 k-points that symmetry leaves distinct, and misses further points near the edges by about 1 meV. The crystal's lattice planes lie up to 14.4 Å apart, so each k-point near a band edge was put on a line of 16 across the zone, at right angles to those planes. As a check, the sums were repeated with lines of half as many, and with a Fourier series that is smoother from one line to the next, each time with other random shifts. That changes the given tables of Seebeck coefficients and conductivities by 2% or less, with a coefficient's size taken as at least 86 μV/K and at most 500.", "The highest power factor is sought among the dopings of 10¹⁷ to 10²¹ per cm³ that give the coefficient the carriers' own sign, and leave the Fermi level within 0.5 eV of the gap. At 600 K its coefficient is under 100 μV/K in size, so the carriers' own conduction of heat would leave a poor thermoelectric.", "The remaining notes are on the crystal's structure and ground state.", "Learned potentials relaxed some other structures of this formula and put them higher, and DFT didn't calculate them, so one may still be lower."]}, "run_times": {"this_property": ["r²SCAN single point, 2 runs (12 atoms): 10 s (24 k-points) and 18 s (112 k-points) on 4 vCPUs (AMD EPYC).", "r²SCAN single point with band energies (12 atoms, 24 k-points, bands at 58 k-points): 9 s on 16 vCPUs (AMD EPYC).", "r²SCAN single point with band energies, 2 runs (12 atoms, 24 k-points): 8 s (bands at 7 k-points) and 17 s (bands at 27 k-points) on 4 vCPUs (AMD EPYC).", "r²SCAN+SOC single point with band energies, 2 runs (12 atoms, 24 k-points): 3 s (bands at 32 k-points) and 4 s (bands at 143 k-points) on one H100 GPU.", "r²SCAN+SOC single point with band energies (12 atoms, 24 k-points, bands at 99 k-points): 38 s on 16 vCPUs (Intel Xeon 6975P-C).", "r²SCAN+SOC single point with band energies (12 atoms, 24 k-points, bands at 49 k-points): 45 s on 4 vCPUs (Intel Xeon 6975P-C).", "r²SCAN+SOC single point with band energies, 3 runs (12 atoms, 24 k-points): from 47 s (bands at 224 k-points) to 2.0 min (bands at 223 k-points) on 16 vCPUs (Intel Xeon), summing to 3.8 min.", "BoltzTraP2, band interpolation and Boltzmann transport, 3 runs (12 atoms, 13 bands): from 23 s to 30 s (both of those: 959 irreducible k-points) on 4 vCPUs (AMD EPYC), summing to 80 s.", "Together these used 85 vCPU-minutes and 7 s of an H100."]}}